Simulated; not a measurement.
{"formula": "In3Ga12Al", "space_group": "P4/mmm", "property": "relaxed structure and formation energy", "method": {"name": "r²SCAN", "program": "dft", "known_error": "On alloys and other crystals with few anions or none in our tests, it missed measured formation enthalpies by 0.05 eV per atom and volumes by 1.5% on average. Its competing phases and elements may have used any of our builds. Put on one zero, their energies agreed within 0.13 meV per atom in nine of ten, but about one magnetic run in fifty ended in another state."}, "notes": ["The hull is built from a list of measured and predicted phases of these elements, in the same method. Most of those were relaxed by a learned potential and then loosely by DFT, which in a few left the potential's cell as it was.", "The states at the Fermi level are averaged over about 0.1 eV.", "A label such as In1 counts that element's sites, in the structure's order.", "The formation energy is relative to tetragonal In, α-Ga and fcc Al.", "Our list of phases has no other structure of this formula, so none was compared."], "caution": "Some of these results are doubtful; see the notes after them.", "structure": {"cell": {"a": 3.972, "c": 19.984}, "sites": [["In", "1a", 0, 0, 0], ["In", "2g", 0, 0, 0.2392], ["Ga", "1c", 0.5, 0.5, 0], ["Ga", "1d", 0.5, 0.5, 0.5], ["Ga", "2h", 0.5, 0.5, 0.2926], ["Ga", "4i", 0, 0.5, 0.1217], ["Ga", "4i", 0, 0.5, 0.3933], ["Al", "1b", 0, 0, 0.5]], "relaxed_in": "r²SCAN", "before_relaxation": {"source": "a calculated one from the Alexandria database", "space_group": "P4/mmm", "cell": {"a": 4.18, "c": 18.422}, "sites": [["In", "1a", 0, 0, 0], ["In", "2g", 0, 0, 0.255], ["Ga", "1c", 0.5, 0.5, 0], ["Ga", "1d", 0.5, 0.5, 0.5], ["Ga", "2h", 0.5, 0.5, 0.2543], ["Ga", "4i", 0, 0.5, 0.1271], ["Ga", "4i", 0, 0.5, 0.3846], ["Al", "1b", 0, 0, 0.5]]}}, "values": {"formation_energy_eV_per_atom": 0.122, "energy_above_hull_meV_per_atom": 122, "cohesive_energy_eV_per_atom": 2.68, "band_gap_eV": 0.0, "states_at_fermi_level_per_eV_per_atom": 0.39, "unenhanced_sommerfeld_coefficient_mJ_per_K2_per_mol_of_atoms": 0.92, "density_g_per_cm3": 6.36, "volume_Å3_per_atom": 19.7, "magnetic_order": "none", "dimensions_of_bonding": 3, "is_polar": false, "nearest_neighbours_Å": {"Ga–Al": 2.81, "Ga–Ga": 2.81, "In–Ga": 2.81}, "neighbours": {"In1": "12 Ga (4 at 2.81 and 8 at 3.14 Å) [cuboctahedron]", "In2": "8 Ga (4 at 3.00 and 4 at 3.08 Å)", "Ga1": "4 In at 2.81 Å and 8 Ga at 3.14 Å [cuboctahedron]", "Ga2": "4 Al at 2.81 Å and 8 Ga at 2.91 Å [cuboctahedron]", "Ga3": "4 Ga at 2.83 Å and 4 In at 3.00 Å", "Ga4": "6 Ga (4 at 2.81 and 2 at 3.14 Å) and 4 In (2 at 3.08 and 2 at 3.14 Å)", "Ga5": "8 Ga (4 at 2.81, 2 at 2.83 and 2 at 2.91 Å) and 2 Al at 2.91 Å", "Al": "12 Ga (4 at 2.81 and 8 at 2.91 Å) [cuboctahedron]"}, "shortest_distances_of_other_pairs_Å": {"In–In": 3.97, "Al–Al": 3.97}, "lowest_mixture_of_other_formulas": [{"formula": "Ga", "share_of_atoms": 0.75}, {"formula": "In", "share_of_atoms": 0.188}, {"formula": "Al", "share_of_atoms": 0.062}], "energy_above_that_mixture_meV_per_atom": 122}, "notes_on_the_results": {"notes": ["DFT reaches this structure both by itself and after a learned potential has taken the relaxation's first steps. No distortion of lower symmetry was looked for, except any that an order of spins or orbitals brings, so the crystal may be unstable against one.", "The crystal's relaxation moved far from the starting structure.", "No moments survive from a start with parallel spins."]}, "run_times": {"relaxation_and_ground_state": ["The learned potential PET-MAD, first guess at the structure, which DFT may not use (16 atoms): 20 s on 4 vCPUs (AMD EPYC).", "r²SCAN single point, 4 runs (16 atoms): from 13 s (98 k-points, light settings) to 26 s (98 k-points, spin-polarised, light settings) on 4 vCPUs (Intel Xeon), summing to 70 s.", "r²SCAN relaxation, 2 runs (16 atoms): 11 s (324 k-points, 4 steps) and 14 s (128 k-points, 6 steps) on 16 vCPUs (AMD EPYC).", "r²SCAN relaxation, 2 runs (16 atoms, 50 k-points): 23 s (3 steps) and 46 s (13 steps) on 4 vCPUs (Intel Xeon).", "r²SCAN single point with band energies (16 atoms, 144 k-points, bands at 96 k-points): 11 s on 16 vCPUs (AMD EPYC).", "Together these used 20 vCPU-minutes."]}}